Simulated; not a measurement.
{"formula": "BaMn2O3", "space_group": "Immm", "property": "surface energy and band edges", "of": {"face": "(0 1 1)", "termination": "half a plane of Ba, with O at 0.83 Å beneath it as cut"}, "method": {"name": "r²SCAN+U (U = 1.7 eV on Mn) on a slab, with HSE06 for the band edges that are marked so", "program": "dft", "known_error": "Magnets with a gap are untested, and on ten faces of other crystals ionisation energies were on average 0.8 eV too low in r²SCAN and 0.4 eV off in HSE06, and up to 1.7 and 1.1 too low. No slab in those tests had a U."}, "notes": ["The slab was started in the crystal's magnetic order, and no other was tried at the face.", "The band edges are the crystal's own, and leave out the face's states in the gap.", "The moments are sizes, for each element's outermost atoms, however deep those lie. Each is within a sphere whose radius is about 0.4 of its atom's shortest bond, so a change in that bond at the face changes the value by that alone.", "The cut leaves half of one plane on each side, and a face that ends in a whole plane can have very different values.", "The cut breaks 19.1 Ba–O (2.81 to 2.86 Å) and 9.5 Mn–O (2.20 Å) bonds per nm², for the two new faces together.", "With a U, the d or f electrons at a face may have several states, and no other was sought.", "The slab is bare and stoichiometric. A learned potential (PET-OMat) chose its cut and starting positions, from which r²SCAN+U relaxed it, with its middle held. A reconstruction may have been missed.", "The remaining notes are on the crystal's structure and ground state.", "In our tests on oxides of divalent Mn or Ni, the gap in r²SCAN with a U was mostly too narrow, by up to 1.8 eV.", "r²SCAN+U can choose the wrong magnetic order, or give one to a crystal that really has none."], "caution": "Some of these results are doubtful; see the notes after them.", "values": {"surface_energy_J_per_m2": 0.84, "ionisation_energy_eV": 2.35, "electron_affinity_eV": 0.48, "ionisation_energy_hse06_eV": 2.83, "electron_affinity_hse06_eV": 0.14, "gap_at_face_eV": 1.51, "empty_surface_states_below_conduction_bottom_eV": 0.36, "tensile_surface_stress_averaged_over_directions_N_per_m": 1.4, "outer_atoms_move_out_from_slab_middle_A": {"Ba": -0.3}, "moment_within_spheres_of_topmost_atoms_μB": {"Mn": 3.94}, "their_moment_within_spheres_in_the_crystal_μB": {"Mn": 4.03}}, "structure": {"cell": {"a": 3.546, "b": 4.381, "c": 10.973}, "sites": [["Ba", "2a", 0, 0, 0], ["Mn", "4i", 0, 0, 0.312], ["O", "2c", 0.5, 0.5, 0], ["O", "4j", 0.5, 0, 0.2043]], "relaxed_in": "r²SCAN+U (U = 1.7 eV on Mn)", "starting_structure": "a measured one from the Crystallography Open Database", "slab": {"atoms": 60, "thickness_A": 20.3, "surface_cell": {"a": 6.16, "b": 7.09, "gamma": 106.6}}}, "ground_state": {"method": "r²SCAN+U", "program": "dft", "energy_above_hull_meV_per_atom": 0, "magnetic_order": "antiferromagnetic"}, "notes_on_the_results": {"notes": ["The lowest of the face's empty states lies only 0.84 eV under the vacuum level, and so may reach well outside the face.", "The remaining notes are on the crystal's structure and ground state.", "In its magnetic order, a distortion strains the crystal by up to 0.4%, which is averaged out in the structure that is given."]}, "run_times": {"this_property": ["The learned potential PET-OMat, first guess at the structure, which DFT may not use (12 atoms): 11 s on 4 vCPUs (AMD EPYC).", "The learned potential PET-OMat, screening and relaxations of candidate slabs, 3 runs (at most 96 atoms): from 23 s (1 face) to 2.4 min (13 faces) on 16 vCPUs (Intel Xeon), summing to 3.5 min.", "r²SCAN+U relaxation in a fixed cell, 6 runs (spin-polarised, cell with vacuum): from 16 s (24 atoms, 9 k-points, 4 steps) to 3.1 min (60 atoms, 9 k-points, 4 steps) on 16 vCPUs, summing to 8.1 min.", "r²SCAN+U single point, 9 runs (spin-polarised, cell with vacuum): from 17 s (36 atoms, 16 k-points) to 69 s (96 atoms, 6 k-points) on 16 vCPUs, summing to 5.5 min.", "r²SCAN+U single point, 4 runs (spin-polarised): from 17 s (24 atoms, 9 k-points, cell with vacuum) to 39 s (12 atoms, 66 k-points) on 4 vCPUs, summing to 1.8 min.", "r²SCAN+U single point with band energies, 3 runs (spin-polarised, cell with vacuum): from 2.1 min (60 atoms, 12 k-points, bands at 20 k-points) to 3.7 min (96 atoms, 6 k-points, bands at 14 k-points) on 16 vCPUs (Intel Xeon), summing to 8.7 min.", "r²SCAN+U single point with band energies (12 atoms, 36 k-points, bands at 1 k-point, spin-polarised): 13 s on 4 vCPUs (Intel Xeon).", "HSE06 single point with band energies (12 atoms, 36 k-points, bands at 1 k-point, spin-polarised): 21 s on 16 vCPUs (AMD EPYC).", "HSE06 single point, 3 runs (spin-polarised, cell with vacuum): from 2.1 min (24 atoms, 9 k-points) to 4.4 min (60 atoms, 4 k-points) on 16 vCPUs (Intel Xeon), summing to 8.8 min.", "Together these used 9.4 vCPU-hours.", "These runs were for 3 cuts of its faces together."]}}